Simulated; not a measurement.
{"formula": "FeCo4Ir", "space_group": "P4/mmm", "property": "magnetic ground state among collinear orders", "method": {"name": "r²SCAN", "program": "dft", "known_error": "On metals of V to Ni other than oxides and halides in our tests, it told rightly whether a magnet has a net moment or is an antiferromagnet in 82 of 96, made strong magnets' net moments 14% too large on average, and gave moments to 13 of 22 that have no magnetic order. Its competing phases and elements may have used any of our builds. Put on one zero, their energies agreed within 0.13 meV per atom in nine of ten, but about one magnetic run in fifty ended in another state."}, "notes": ["The moments are spins alone, and a site's is that within a sphere whose radius is about 0.4 of its atom's shortest bond.", "A label such as Co1 counts that element's sites, in the structure's order.", "The values with spin–orbit coupling rest on a further run, with no atom moved and the spins started along c. All the others leave it out.", "Moments that are too large can reverse the polarisation's sign, as they do in iron.", "r²SCAN puts the magnetic metals Cr, Fe and Co too low in energy beside many of their compounds, so one that has been made can seem unstable, most of all where that element is among its competing phases.", "In our tests r²SCAN made most magnetic metals' net moments too large, a few by over half. A weak moment can be several times too large, and even a large one may not be real.", "The magnetic orders were compared without spin–orbit coupling, which is strong on Ir, and can change which is lowest."], "caution": "Some of these results are doubtful; see the notes after them.", "structure": {"cell": {"a": 2.84, "c": 8.798}, "sites": [["Fe", "1a", 0, 0, 0], ["Co", "2g", 0, 0, 0.3175], ["Co", "2h", 0.5, 0.5, 0.1607], ["Ir", "1d", 0.5, 0.5, 0.5]], "relaxed_in": "r²SCAN", "starting_structure": "a calculated one from the Alexandria database"}, "values": {"magnetic_order": "ferromagnetic", "kind_of_order_is_decided_in_this_method": true, "net_moment_μB_per_formula_unit": 11.7, "magnetisation_T": 1.92, "site_moments_μB": {"Fe": 3.03, "Co1": 2.13, "Co2": 2.02, "Ir": 0.89}, "spin_polarisation_at_fermi_level_percent": -61, "with_spin_orbit": {"sizes_of_spin_moments_μB": {"Fe": 3.03, "Co": {"from": 2.03, "to": 2.14}, "Ir": 0.9}, "net_spin_moment_μB_per_formula_unit": 11.75}, "without_it_on_the_same_k_points": {"sizes_of_spin_moments_μB": {"Fe": 3.04, "Co": {"from": 2.03, "to": 2.15}, "Ir": 0.93}, "net_spin_moment_μB_per_formula_unit": 11.82}, "list_of_orders": [{"order": "parallel spins", "energy_meV_per_magnetic_atom": 0}, {"order": "spins opposed in none of the Co1–Co2 pairs at 2.41 Å, none of the Co2–Fe pairs at 2.46 Å and all of the Co1–Co1 pairs at 3.20 Å", "energy_meV_per_magnetic_atom": 38}, {"order": "parallel spins on Fe, Co1 and Co2 with the smaller Co2 opposed", "energy_meV_per_magnetic_atom": 256}, {"order": "spins opposed in all of the Co1–Co2 pairs at 2.41 Å, none of the Co2–Fe pairs at 2.46 Å and none of the Co1–Co1 pairs at 3.20 Å", "energy_meV_per_magnetic_atom": 294}, {"order": "Co opposed to Fe (spins opposed in none of the Co1–Co2 pairs at 2.41 Å, all of the Co2–Fe pairs at 2.46 Å and none of the Co1–Co1 pairs at 3.20 Å)", "energy_meV_per_magnetic_atom": 336}]}, "ground_state": {"method": "r²SCAN", "program": "dft", "energy_above_hull_meV_per_atom": 23}, "notes_on_the_results": {"notes": ["By their coarse meshes of k-points, the list's energies can be several meV off.", "The polarisation is averaged over about 0.1 eV, and is negative since it favours the minority spin.", "The crystal's relaxation moved far from the starting structure.", "The crystal's relaxation began in space group Pmmm with 6 atoms in the primitive cell, and ended within 0.03 Å of the higher symmetry of space group P4/mmm.", "This is the lowest state found from 47 collinear starts. The list's distances and energies, per Fe or Co atom, are from rougher runs with fewer k-points, on one structure close to the final one. With the two compared states relaxed and with the full k-points, the best other state lies 43 meV per Fe or Co atom higher. The list leaves out further states, from +379 up."]}}